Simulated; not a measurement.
{"formula": "CeP5O14", "space_group": "P1", "property": "orbital make-up of the electronic states", "method": {"name": "r²SCAN+U (U = 1 eV on Ce), with Löwdin's projections of the states", "program": "dft", "known_error": "We haven't tested it with a U on an f shell, and without a U another choice of orbitals often changes a share by 10 to 60% of itself, and typically moves a centre by 0.1 eV, or by 0.3 for an early metal's d and 0.7 for a metal's p."}, "notes": ["The DFT code projects the states on free atoms' orbitals, made orthogonal by Löwdin's method, and our own script averages over energy, so counts and shares are approximate.", "A shell's centre is the mean energy of the middle 80% of its filled states, over all its element's atoms, and its marks are the means around their 10% and 90% points. Its count includes its share of the bonds, so a formally empty shell has one too.", "Energies are from the valence-band top, and states are counted down to −12 eV. A shell may have gaps between its marks, so its centre is a mean and needn't be a level. Weight in a distant band can pull a mark far out, and the centre too.", "The U lowers the filled states of the shell that it acts on and raises the empty ones, so these figures depend on its size.", "The shares of the highest filled and the lowest empty state are means over any states that are degenerate with them. Those within 0.3 eV can differ, since a flatter band nearby can outweigh that state.", "The rest of the states lies in shells that aren't named, such as most elements' outer s, or in no orbital, as between the atoms. Most metals' empty p shells aren't projected on, so their neighbours' counts and shares take in part of that weight.", "The d shell of Ce is wide enough to take in part of the neighbours' states, so its weight in the filled states can be too high.", "These states are calculated without spin–orbit coupling, which would split Ce 4f.", "The remaining notes are on the crystal's structure and ground state.", "A real form can lie above another if it is made at high pressure or temperature. DFT can also misrank two forms, as r²SCAN puts rutile above anatase, and hcp Co above bcc.", "In our tests on UO₂, CeO₂ and CeF₃, the gap in r²SCAN+U was about 1 to 3 eV too narrow (against the measured gaps in Chen and Kaltsoyannis, J. Phys. Chem. C 126, 11426, 2022; Lukens et al., Chemical Science, 2023; and Itoh et al., Journal of Luminescence, 2009).", "r²SCAN+U can choose the wrong magnetic order, or give one to a crystal that really has none."], "caution": "Some of these results are doubtful; see the notes after them.", "structure": {"cell": {"a": 7.257, "b": 8.97, "c": 9.269, "alpha": 82.25, "beta": 77.06, "gamma": 69.5}, "sites": [["Ce", "1a", -0.0098, 0.0034, 0], ["Ce", "1a", 0.4656, 0.5055, 0.4661], ["P", "1a", 0.2612, 0.4036, 0.157], ["P", "1a", 0.3175, 0.9559, 0.4339], ["P", "1a", 0.3603, 0.12, 0.6725], ["P", "1a", 0.3728, 0.5888, 0.8802], ["P", "1a", 0.4258, 0.0601, 0.1272], ["P", "1a", 0.7858, 0.9383, 0.6795], ["P", "1a", 0.7999, 0.467, 0.9085], ["P", "1a", 0.8449, 0.6243, 0.1465], ["P", "1a", 0.8824, 0.605, 0.6009], ["P", "1a", 0.8947, 0.1148, 0.405], ["O", "1a", 0.0381, 0.5031, 0.2105], ["O", "1a", 0.0892, 0.5921, 0.5282], ["O", "1a", 0.1081, 0.0922, 0.4464], ["O", "1a", 0.1967, 0.1213, 0.8], ["O", "1a", 0.2245, 0.744, 0.9238], ["O", "1a", 0.2499, 0.2333, 0.1548], ["O", "1a", 0.3097, 0.7958, 0.4298], ["O", "1a", 0.3208, 0.4461, 0.9876], ["O", "1a", 0.3258, 0.9611, 0.0818], ["O", "1a", 0.3624, 0.2634, 0.5745], ["O", "1a", 0.3924, 0.4171, 0.2502], ["O", "1a", 0.3974, 0.972, 0.5715], ["O", "1a", 0.4135, 0.5361, 0.7286], ["O", "1a", 0.4575, 0.01, 0.2988], ["O", "1a", 0.5666, 0.0456, 0.7363], ["O", "1a", 0.577, 0.5819, 0.9258], ["O", "1a", 0.612, 0.0844, 0.043], ["O", "1a", 0.6677, 0.5855, 0.2301], ["O", "1a", 0.7333, 0.6008, 0.5181], ["O", "1a", 0.7609, 0.2703, 0.4607], ["O", "1a", 0.7797, 0.765, 0.6969], ["O", "1a", 0.8276, 0.304, 0.972], ["O", "1a", 0.8339, 0.9712, 0.5066], ["O", "1a", 0.8588, 0.786, 0.1311], ["O", "1a", 0.898, 0.5636, 0.9782], ["O", "1a", 0.8938, 0.4725, 0.74], ["O", "1a", 0.9201, 0.0768, 0.2507], ["O", "1a", 0.9241, 0.9641, 0.7592]], "relaxed_in": "r²SCAN+U (U = 1 eV on Ce)", "starting_structure": "a measured one from the Crystallography Open Database"}, "values": {"filled_shells": {"Ce 5d": {"electrons_per_atom": 1.0, "centre_eV": -6.42, "lower_mark_eV": -8.5, "upper_mark_eV": -4.0}, "Ce 4f": {"electrons_per_atom": 1.1, "centre_eV": -0.23, "lower_mark_eV": -3.5, "upper_mark_eV": 0.0}, "P 3p": {"electrons_per_atom": 0.9, "centre_eV": -7.73, "lower_mark_eV": -11.4, "upper_mark_eV": -4.3}, "O 2p": {"electrons_per_atom": 4.6, "centre_eV": -5.56, "lower_mark_eV": -8.7, "upper_mark_eV": -3.3}}, "shares_within_0.3_eV_of_the_valence_band_top_percent": {"Ce 4f": 98, "O 2p": 1}, "shares_within_0.3_eV_of_the_conduction_band_bottom_percent": {"Ce 4f": 98, "O 2p": 1, "the rest": 1}, "shares_of_the_highest_filled_state_percent": {"Ce 4f": 98, "O 2p": 1}, "shares_of_the_lowest_empty_state_percent": {"Ce 4f": 98, "O 2p": 1}, "other_spins_edge_below_the_valence_band_top_eV": 2.81, "other_spins_edge_above_the_conduction_band_bottom_eV": 0.87, "top_and_bottom_have_opposite_spins": false}, "ground_state": {"method": "r²SCAN+U", "program": "dft", "energy_above_hull_meV_per_atom": 7, "magnetic_order": "ferromagnetic", "kind_of_order_is_decided_in_this_method": false}, "notes_on_the_results": {"notes": ["What a shell has below the lowest energy that is counted, as in the 2s bands of N, O and F, is left out, so its count can be short. That limit may run through a band here, so the marks and centres of P 3p may depend on it.", "The remaining notes are on the crystal's structure and ground state.", "The crystal lies 7 meV per atom above another structure of this formula, one from the Materials Project in space group P2_1/c.", "The magnetic order is undecided, since the lowest states are too close to rank with confidence.", "The electrons with a U may settle in several states, and this is the lowest that a search found in this cell."]}, "run_times": {"this_property": ["r²SCAN+U single point with density of states (40 atoms, 36 k-points, 378-point k-mesh for the density of states, spin-polarised): 15 min on 16 vCPUs (Intel Xeon)."]}}